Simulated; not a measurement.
{"formula": "Li3Pa3HfSe8", "space_group": "R-3m", "property": "altermagnetism and spin splitting", "method": {"name": "r²SCAN", "program": "dft", "known_error": "Its classing of a given order agreed with a second analysis for all 137 antiferromagnets in our tests, so it is as sure as the calculated order and structure."}, "notes": ["The values leave out spin–orbit coupling.", "The remaining notes are on the crystal's structure and ground state.", "Few compounds of Pa have been made, so a missing competing phase is likelier than usual.", "A partly filled 5f shell has several states in r²SCAN, and a calculation can end in one that is up to 0.1 eV per atom above the lowest, with another gap and another ranking of the magnetic orders.", "The moments on protactinium are the spins alone, without the orbital moment, which opposes the spin and is usually as large or larger. The real moments on protactinium, and their order, may be quite different, or they may vanish.", "r²SCAN puts the filled 5f levels of protactinium too high and the empty ones too low, so the real gap may be much wider than r²SCAN's.", "The ground state's band edges weren't searched for again with spin–orbit coupling, so its gap with that may be too wide. The ground state's two gaps alone don't show whether spin–orbit coupling has inverted the bands.", "r²SCAN can choose the wrong magnetic order, or give one to a crystal that really has none."], "values": {"is_altermagnet": false, "largest_spin_moment_within_a_sphere_μB": 1.27}, "structure": {"cell": {"a": 7.982, "c": 20.028}, "sites": [["Li", "9d", 0.5, 0, 0.5], ["Pa", "9e", 0.5, 0, 0], ["Hf", "3a", 0, 0, 0], ["Se", "6c", 0, 0, 0.2437], ["Se", "18h", 0.1559, 0.8441, 0.0822]], "relaxed_in": "r²SCAN", "starting_structure": "a calculated one from the Alexandria database"}, "ground_state": {"method": "r²SCAN", "program": "dft", "energy_above_hull_meV_per_atom": 34, "magnetic_order": "antiferromagnetic"}, "notes_on_the_results": {"notes": ["In the calculated order, spins are parallel out to 6.91 Å, and opposed in all of the Pa–Pa pairs at 7.06 Å and in none at 7.98 Å. The real crystal's pattern can be another.", "It isn't an altermagnet, since a translation takes one spin's atoms to the other's, which makes the two spins' bands the same at every k-point. None of the orders that were searched is one."]}}